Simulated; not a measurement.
{"formula": "AgInGa4", "space_group": "C2/m", "property": "electric field gradients and quadrupole couplings", "method": {"name": "r²SCAN", "program": "dft", "known_error": "In our tests on 74 crystals, 83 quadrupole couplings of various elements lay typically 10% from the measured ones, and within 25% four times in five, though small ones can be far off."}, "notes": ["The gradients are for atoms at rest. Vzz is the tensor's principal value of largest size. A coupling is the size of eQVzz/h, for the isotope's tabulated quadrupole moment Q (Stone, IAEA, INDC(NDS)-0833, 2021). A site's number counts its element's sites in the structure's order.", "Spin–orbit coupling is left out, which can move the gradients at and beside In. In our tests it moved some heavy elements' by next to nothing, and Bi's in Bi₂Se₃ by over half."], "caution": "Some of these results are doubtful; see the notes after them.", "structure": {"cell": {"a": 12.872, "b": 5.66, "c": 6.546, "beta": 100.76}, "sites": [["Ag", "4i", 0.0795, 0, 0.3654], ["In", "4i", 0.332, 0, 0.6644], ["Ga", "4g", 0, 0.2655, 0], ["Ga", "4i", 0.2012, 0, 0.0628], ["Ga", "8j", 0.1262, 0.2621, 0.7186]], "relaxed_in": "r²SCAN", "starting_structure": "a calculated one from the Alexandria database"}, "values": {"sites": {"Ag": {"Vzz_1e21_V_per_m2": -3.98, "asymmetry": 0.27}, "In": {"Vzz_1e21_V_per_m2": 4.65, "asymmetry": 0.51, "isotope": "115In", "quadrupole_coupling_size_MHz": 86.8, "highest_NQR_line_MHz": 14.2}, "Ga1": {"Vzz_1e21_V_per_m2": -2.9, "asymmetry": 0.68, "Vzz_axis": "at 90° to its shortest bond (to Ga)", "isotope": "69Ga", "quadrupole_coupling_size_MHz": 12.0, "highest_NQR_line_MHz": 6.44}, "Ga2": {"Vzz_1e21_V_per_m2": -3.84, "asymmetry": 0.4, "Vzz_axis": "at 35° to its shortest bond (to Ga)", "isotope": "69Ga", "quadrupole_coupling_size_MHz": 15.9, "highest_NQR_line_MHz": 8.14}, "Ga3": {"Vzz_1e21_V_per_m2": -3.37, "asymmetry": 0.97, "Vzz_axis": "at 41° to its shortest bond (to Ga)", "isotope": "69Ga", "quadrupole_coupling_size_MHz": 13.9, "highest_NQR_line_MHz": 7.99}}}, "ground_state": {"method": "r²SCAN", "program": "dft", "energy_above_hull_meV_per_atom": 100, "magnetic_order": "none"}, "notes_on_the_results": {"notes": ["By Löwdin's projections, Ga1's p orbital along the axis of Vzz holds 0.72 electrons, and the two across it 0.67 each on average; Ga2's p orbital along the axis of Vzz holds 0.65 electrons, and the two across it 0.60 each on average; Ga3's p orbital along the axis of Vzz holds 0.74 electrons, and the two across it 0.66 each on average. These counts move charge from anions to cations, so they compare only between sites with like neighbours, and to about 0.03 electron. In our tests an imbalance of under 0.2 electron followed the gradient poorly.", "At Ag and In, a coarser mesh of k-points may change the gradient by up to a quarter, or by 0.04 × 10²¹ V/m² where it is small.", "Where the asymmetry is near 1, Vzz's sign and axis say little."]}, "run_times": {"this_property": ["r²SCAN single point with electric field gradients, 2 runs (12 atoms): 20 s (900 k-points) and 34 s (480 k-points) on 16 vCPUs.", "r²SCAN single point (12 atoms, 420 k-points): 35 s on 16 vCPUs (Intel Xeon).", "Together these used 24 vCPU-minutes."]}}